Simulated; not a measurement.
{"formula": "TiCuAl", "space_group": "P-62m", "property": "electric field gradients and quadrupole couplings", "method": {"name": "r²SCAN", "program": "dft", "known_error": "In our tests on 74 crystals, 83 quadrupole couplings of various elements lay typically 10% from the measured ones, and within 25% four times in five, though small ones can be far off."}, "notes": ["The gradients are for atoms at rest. Vzz is the tensor's principal value of largest size. A coupling is the size of eQVzz/h, for the isotope's tabulated quadrupole moment Q (Stone, IAEA, INDC(NDS)-0833, 2021). A site's number counts its element's sites in the structure's order."], "caution": "Some of these results are doubtful; see the notes after them.", "structure": {"cell": {"a": 7.025, "c": 3.041}, "sites": [["Ti", "3f", 0.3878, 0, 0], ["Cu", "1a", 0, 0, 0], ["Cu", "2d", "1/3", "2/3", 0.5], ["Al", "3g", 0.7259, 0, 0.5]], "relaxed_in": "r²SCAN", "starting_structure": "a calculated one from the Alexandria database"}, "values": {"sites": {"Ti": {"Vzz_1e21_V_per_m2": -4.56, "asymmetry": 0.29, "isotope": "49Ti", "quadrupole_coupling_size_MHz": 27.2, "highest_NQR_line_MHz": 5.78}, "Cu1": {"Vzz_1e21_V_per_m2": 3.11, "asymmetry": 0.0, "Vzz_axis": "along c", "isotope": "63Cu", "quadrupole_coupling_size_MHz": 16.5, "highest_NQR_line_MHz": 8.27}, "Cu2": {"Vzz_1e21_V_per_m2": 0.08, "asymmetry": 0.0, "Vzz_axis": "along c", "isotope": "63Cu", "quadrupole_coupling_size_MHz": 0.418, "highest_NQR_line_MHz": 0.209}, "Al": {"Vzz_1e21_V_per_m2": 1.27, "asymmetry": 0.64, "isotope": "27Al", "quadrupole_coupling_size_MHz": 4.52, "highest_NQR_line_MHz": 1.27}}}, "ground_state": {"method": "r²SCAN", "program": "dft", "energy_above_hull_meV_per_atom": 64, "magnetic_order": "none"}, "notes_on_the_results": {"notes": ["At Cu2, a coarser mesh of k-points changes the gradient by 26%.", "By Löwdin's projections, Cu1's d orbitals hold 9.68 electrons, and dxy + dx²−y² − (dxz + dyz)/2 − dz² is −0.05, with z along the axis of Vzz; Cu2's d orbitals hold 9.64 electrons, and dxy + dx²−y² − (dxz + dyz)/2 − dz² is −0.05, with z along the axis of Vzz. These counts move charge from anions to cations, so they compare only between sites with like neighbours, and to about 0.03 electron. A positive imbalance makes Vzz more positive, but uneven p orbitals, which aren't counted, often outweigh it.", "At Ti and Al, a coarser mesh of k-points may change the gradient by up to a quarter, or by 0.04 × 10²¹ V/m² where it is small.", "The remaining notes are on the crystal's structure and ground state.", "The crystal lies 64 meV per atom above another structure of this formula, one from our own calculations in space group Cmcm."]}, "run_times": {"this_property": ["r²SCAN single point with electric field gradients (9 atoms, 3,888 k-points): 10 s on 16 vCPUs (AMD EPYC).", "r²SCAN single point with electric field gradients (9 atoms, 1,701 k-points): 63 s on 4 vCPUs (Intel Xeon).", "r²SCAN single point (9 atoms, 784 k-points): 61 s on 4 vCPUs (Intel Xeon).", "Together these used 11 vCPU-minutes."]}}